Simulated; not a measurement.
{"formula": "CuWO4", "space_group": "P-1", "property": "the elastic constants, and the bulk, shear and Young's moduli", "method": {"name": "small strains, starting from the crystal as relaxed in optB88-vdW", "program": "VASP 6.6.1", "run_in": "optB88-vdW", "as_run": ["VASP strained the relaxed crystal, in optB88-vdW."], "in_general": "The cell is strained slightly along each independent direction, its atoms are relaxed, and the elastic constants are read from the stresses, in the ground state's own method and magnetic order. The moduli are Hill's means for a dense polycrystal at 0 K. They say how a perfect crystal gives at first, and nothing of when it yields or breaks. Our DFT code, VASP or ABINIT gives the forces and stresses, and our own scripts fit the constants to them. Outside our DFT code they also relax the atoms, and they correct VASP's stress for its cutoff."}, "notes": ["VASP strained the relaxed crystal, in optB88-vdW."], "structure": {"cell": {"a": 4.725, "b": 4.916, "c": 5.936, "alpha": 87.65, "beta": 82.31, "gamma": 87.1}, "sites": [["Cu", "2i", 0.004, 0.2499, 0.3416], ["W", "2i", 0.4816, 0.2538, 0.8281], ["O", "2i", 0.2332, 0.9055, 0.3806], ["O", "2i", 0.251, 0.4288, 0.6484], ["O", "2i", 0.2819, 0.9474, 0.9118], ["O", "2i", 0.2852, 0.4297, 0.119]], "relaxed_in": "optB88-vdW", "starting_structure": "a measured one from the Crystallography Open Database"}, "values": {"bulk_modulus_in_GPa": null, "shear_modulus_in_GPa": null, "Young's_modulus_in_GPa": null}, "notes_on_the_results": {"notes": ["Stiffness: no result. A strained cell's calculation didn't finish."]}, "run_times": {"this_calculation": ["The learned potential PET-OMat, finite-difference Hessian to precondition DFT's relaxation, 10 runs (12 atoms): 8 to 10 s each on 4 vCPUs (AMD EPYC), summing to 90 s.", "VASP, optB88-vdW relaxation in a fixed cell for the elastic constants, 7 runs (12 atoms, 1,440 k-points, spin-polarised): from 3.8 h (3 steps) to 6.9 h (4 steps) on 16 vCPUs, summing to 37 h.", "VASP, optB88-vdW relaxation in a fixed cell for the elastic constants, unfinished (12 atoms, 1,440 k-points, spin-polarised): 5.0 h on 32 vCPUs (Intel Xeon).", "Together these used 754 vCPU-hours."]}}